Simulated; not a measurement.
{"molecule": "P(NH2)(OtBu)2", "what": "The cross section and rate for the ionisation of aminobis(tert-butoxy)phosphine by electrons, with its polarisability, in the gas", "formula": "C8H20NO2P", "ligands": {"NH2": "amido", "OtBu": "tert-butoxo"}, "about": "Each species is calculated as one molecule in vacuum, in its lowest form found. Molecules are chosen to fill series, and some have never been made.", "series": ["The ions of P(NH2)X2, in the gas"], "method": {"structure": "The lowest form found of the neutral, a singlet, from starts that the learned potential OrbMol-v2 proposed. It was relaxed in ωB97X-D3(BJ), in PySCF.", "cross_section": "The binary-encounter-Bethe (BEB) model of Kim and Rudd (Phys. Rev. A 50, 3954), a formula with no fitted constant, on the binding and kinetic energies of Hartree–Fock orbitals from PySCF 2.15.1. Those are in def2-TZVP. The level with the largest share (95%) of the orbital that ωB97X-D3(BJ)'s ion lacks is moved to ωB97M-V's vertical ionisation energy, as is any that lies above that, and the others keep Hartree–Fock's energies, which are often too deep. The rates depend strongly on those levels, so they're rougher than the peak. It's the total over all the ions that a collision gives, but leaves out excitation followed by autoionisation. Orbitals of like energies are listed together. Atoms beyond Ne have that basis uncontracted, and SBKJC core potentials, after Huo and Kim (Chem. Phys. Lett. 319, 576). Ionisation from those cores is left out.", "on_G₀W₀'s_levels": "The same sum, on ωB97X-D3(BJ)'s orbitals in that basis, with their binding energies from PySCF's G₀W₀ (density-fitted, by analytic continuation), and with no level moved. Each estimates a band of the photoelectron spectrum, without spin–orbit coupling, though beyond about 20 eV a real band often breaks up into satellites. Levels that DFT puts deeper than 40 eV only keep DFT's energies, and are marked so. A level's make-up is Löwdin's, in the free atoms' orbitals.", "dipole_and_polarisability": "ωB97M-V without its VV10 term, in PySCF, with all electrons in x2c-TZVPPall and diffuse functions. The polarisability is the electronic part alone, from the dipole in small static fields."}, "checks_against_measurements": ["On 13 measured peak cross sections of main-group molecules (etchants, CO2 and halides of Si, Ga, Ge and Sn), BEB on Hartree–Fock's levels is off by a mean of 1.54 Å² (20.6%), and it misses the limits that were set beforehand (20% in values, 50% in their differences, and 85% of those with the right sign). Its mean signed error is -9.8%, and its largest is 3.71 Å². Its differences between related molecules are 38% off, and 10 of the 11 that are clearly not zero have the right sign. On those 13, BEB on G₀W₀'s levels is off by 22.7%, and misses the limits too. On 7 more (alcohols, oxides of nitrogen and C2H2), which are too few to judge, the two are off by 12.5% and 20.6%, or 16.1% and 19.5% with a rough value for SiMe4.", "The rates, and the cross sections away from the peak, aren't checked.", "On 240 measured photoelectron bands up to 20 eV, of 50 small closed-shell molecules with no metal (matched in order), G₀W₀ is off by a mean of 0.24 eV (1.6%) and at most 1.0 eV, which passes the limit of 3% that was set beforehand. On 58 measured first bands of closed shells, many with heavy atoms, G₀W₀ is off by a mean of 0.15 eV (1.3%) and at most 0.5 eV, which passes the limit of 3% that was set beforehand. Radicals' aren't checked.", "On 16 measured polarisabilities (of hydrides, halides, three metallocenes and OsO4), ωB97M-V is off by a mean of 0.31 Å³ (3.6%), which passes the limit of 6% that was set beforehand, as do its trends. It had no case like this one, so this counts as unchecked."], "vertical_ionisation_energy_eV": {"ωB97M-V": 8.36, "PBE0-D3(BJ)": 8.09, "r²SCAN-D4": 7.9, "B2GP-PLYP-D3(BJ)": 8.27}, "Hartree–Fock_orbitals_[binding_eV,kinetic_eV,electrons]": [[9.3, 34.6, 2, "moved to the ionisation energy"], [11.2, 49.4, 2], [12.0, 47.8, 4], [12.3, 43.1, 2], [12.9, 34.4, 2], [13.7, 38.6, 6], [13.9, 29.5, 4], [14.2, 34.6, 4], [14.5, 32.2, 2], [15.0, 31.0, 4], [15.5, 30.8, 4], [16.7, 31.9, 6], [17.2, 34.0, 2], [17.7, 37.1, 4], [18.2, 33.5, 2], [19.4, 37.4, 2], [20.7, 42.9, 2], [22.6, 38.6, 2], [25.4, 34.8, 8], [29.0, 40.2, 4], [31.4, 47.1, 2], [36.4, 68.7, 2], [37.5, 62.5, 2], [305.6, 435.9, 16], [422.8, 601.8, 2], [559.0, 794.4, 4]], "BEB_cross_section_Å²": {"10 eV": 0.322, "12 eV": 0.771, "15 eV": 2.68, "20 eV": 8.58, "30 eV": 18.1, "50 eV": 26.6, "70 eV": 28.8, "100 eV": 28.4, "200 eV": 22.9, "500 eV": 13.6, "1000 eV": 8.28}, "its_peak": {"eV": 79, "Å²": 28.9}, "BEB_rate_coefficient_for_Maxwellian_electrons_m³_per_s": {"kT = 2 eV": {"value": 5.6e-16, "with_the_methods'_highest_and_lowest_ionisation_energies": [5.6e-16, 6.8e-16]}, "kT = 3 eV": {"value": 4.5e-15, "with_the_methods'_highest_and_lowest_ionisation_energies": [4.5e-15, 4.9e-15]}, "kT = 5 eV": {"value": 3.1e-14, "with_the_methods'_highest_and_lowest_ionisation_energies": [3.1e-14, 3.3e-14]}, "kT = 10 eV": {"value": 1.8e-13, "with_the_methods'_highest_and_lowest_ionisation_energies": [1.8e-13, 1.8e-13]}}, "on_G₀W₀'s_levels": {"G₀W₀_levels_[binding_eV,kinetic_eV,electrons,make-up]": [[8.6, 39.8, 2, "33% P 3p, 31% O 2p"], [9.9, 52.9, 2, "50% N 2p, 30% O 2p"], [10.5, 53.1, 2, "47% O 2p, 27% C 2p"], [10.7, 51.5, 2, "40% O 2p, 28% C 2p"], [11.2, 48.0, 2, "48% C 2p, 30% O 2p"], [12.0, 34.9, 2, "63% C 2p"], [12.5, 38.3, 6, "49% C 2p, 28% H 1s"], [13.0, 37.2, 2, "39% C 2p, 28% H 1s"], [13.1, 29.7, 4, "56% C 2p, 40% H 1s"], [13.5, 34.2, 4, "50% C 2p, 32% H 1s"], [14.0, 30.3, 4, "54% C 2p, 31% H 1s"], [14.4, 31.1, 4, "51% C 2p, 28% H 1s"], [15.4, 30.8, 6, "59% C 2p, 22% H 1s"], [15.7, 33.1, 2, "42% C 2p, 21% H 1s"], [16.1, 36.0, 4, "40% C 2p, 20% O 2p"], [16.8, 33.6, 2, "41% N 2p, 25% H 1s"], [17.5, 37.4, 2, "23% C 2p"], [18.6, 44.6, 2, "27% O 2p, 22% C 2p"], [20.2, 39.5, 2, "32% O 2p"], [22.4, 35.6, 8, "46% C 2s, 31% H 1s"], [25.0, 41.9, 4, "52% C 2s"], [27.1, 47.2, 2, "53% N 2s, 22% H 1s"], [30.5, 68.2, 2, "62% O 2s"], [31.5, 61.1, 2, "58% O 2s"], [279.7, 435.5, 16, "99% C 1s", "DFT's"], [391.6, 601.3, 2, "100% N 1s", "DFT's"], [522.6, 793.8, 4, "100% O 1s", "DFT's"]], "BEB_cross_section_Å²": {"10 eV": 0.254, "12 eV": 1.09, "15 eV": 4.1, "20 eV": 11.3, "30 eV": 22.1, "50 eV": 31.1, "70 eV": 33.1, "100 eV": 32.4, "200 eV": 25.8, "500 eV": 15.2, "1000 eV": 9.21}, "its_peak": {"eV": 76, "Å²": 33.2}, "BEB_rate_coefficient_for_Maxwellian_electrons_m³_per_s": {"kT = 2 eV": 7.3e-16, "kT = 3 eV": 6e-15, "kT = 5 eV": 4.1e-14, "kT = 10 eV": 2.2e-13}, "agreement": "Its first level, at 8.57 eV, is 3% above ωB97M-V's vertical ionisation energy. Its peak is 15% above that on Hartree–Fock's levels, and its rate at kT = 3 eV is 34% above theirs."}, "in_ωB97M-V": {"dipole_moment_D": 0.55, "mean_polarisability_Å³": 21.2}, "atoms_in_ωB97X-D3(BJ)_Å": "P 0.000 0.000 0.000; N 1.228 -0.315 -1.115; H 1.973 0.373 -1.140; H 0.892 -0.524 -2.045; C -2.555 1.884 -0.697; C -1.374 2.316 0.174; C -1.659 2.052 1.654; C -1.044 3.790 -0.052; O -0.186 1.606 -0.250; H -2.770 0.814 -0.560; H -2.327 2.060 -1.760; H -3.459 2.456 -0.434; H -2.499 2.677 1.994; H -0.772 2.282 2.263; H -1.929 0.998 1.822; H -0.179 4.084 0.562; H -1.902 4.426 0.218; H -0.795 3.965 -1.109; C 2.097 -0.501 3.289; C 1.054 -0.980 2.281; C 1.544 -2.237 1.559; C -0.285 -1.237 2.976; O 0.916 0.122 1.352; H 2.264 -1.263 4.066; H 3.052 -0.300 2.781; H 1.759 0.428 3.772; H 0.794 -2.600 0.840; H 1.738 -3.038 2.290; H 2.470 -2.027 1.005; H -1.056 -1.530 2.247; H -0.624 -0.331 3.501; H -0.183 -2.048 3.714", "run_times": ["ωB97X-D3(BJ) relaxations of a neutral species, with its vibrations, and its single points in four functionals and with spin–orbit coupling, and its ions at that structure, its Hartree–Fock orbitals and its dipole in small fields, in PySCF (32 atoms): 2,268 s on 16 vCPUs (AMD EPYC).", "ωB97X-D3(BJ) single points of a neutral and its cation, with the neutral's Hartree–Fock orbitals and G0W0 levels, in PySCF (32 atoms): 456 s on 16 vCPUs (AMD EPYC)."]}